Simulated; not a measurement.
{"formula": "Cu2WO5", "space_group": "C2/m", "property": "band gap and magnetic moments under pressure", "method": {"name": "r²SCAN, from cells of slightly less and more volume with the shape and atoms relaxed, at 0 K", "program": "dft", "known_error": "In our tests of r²SCAN on nine mostly stiff crystals without moments, the gap's dE/d ln V was on average 1.0 eV from the measured one and its dE/dP 7 meV per GPa, though a soft crystal's error per GPa can be many times that, and those tests say nothing of a magnet's slopes."}, "notes": ["The slopes leave out spin–orbit coupling, which can change them.", "The remaining notes are on the crystal's structure and ground state.", "r²SCAN can choose the wrong magnetic order, or give one to a crystal that really has none."], "caution": "Some of these results are doubtful; see the notes after them.", "structure": {"cell": {"a": 9.529, "b": 6.509, "c": 8.098, "beta": 121.18}, "sites": [["Cu", "4e", 0.25, 0.25, 0], ["Cu", "4i", 0.0577, 0, 0.198], ["W", "4i", 0.409, 0, 0.6897], ["O", "4i", 0.1545, 0, 0.0339], ["O", "4i", 0.2571, 0, 0.4402], ["O", "4i", 0.3198, 0, 0.8323], ["O", "8j", 0.0364, 0.275, 0.7511]], "relaxed_in": "r²SCAN", "starting_structure": "a calculated one from the Open Quantum Materials Database"}, "values": {"gap_slope_with_pressure_meV_per_GPa": 2.5, "gap_slope_with_log_volume_eV": -0.13, "least_direct_gap_slope_with_log_volume_eV": 0.21, "log_moment_slope_with_log_volume": -0.01, "hydrostatic_bulk_modulus_GPa": 51.2}, "ground_state": {"method": "r²SCAN", "program": "dft", "energy_above_hull_meV_per_atom": 69, "band_gap_eV": 1.08, "band_gap_with_spin_orbit_eV": 1.07, "magnetic_order": "antiferromagnetic"}, "notes_on_the_results": {"notes": ["With 2% less and more volume (steps of 0.02 in ln V), and the shape and atoms relaxed, in the same magnetic order, the pressure changes by +1.07 and −0.98 GPa, which is a bulk modulus of 51.2 GPa. Each 1% of volume changes a by 0.27%, b by 0.42% and c by 0.62%, and the angles too.", "The r²SCAN gap changes by +1 meV when squeezed and by −4 meV when stretched, so dE/d ln V is −0.13 eV and dE/dP is 2.5 meV per GPa. The two sides differ, so that slope is rough.", "The least direct gap changes by −6 meV when squeezed and by +2 meV when stretched, so its dE/d ln V is 0.21 eV and its dE/dP is −4.0 meV per GPa. The two sides differ, so that slope is rough.", "The integral of the spin density's size, which is 0.23 μB per atom, changes by +0.01% when squeezed and by −0.04% when stretched, so d ln m/d ln V is −0.01.", "A slope of under 1 eV in the volume is within the method's error, so even its sign is unsure.", "The remaining notes are on the crystal's structure and ground state.", "In its magnetic order, a distortion shifts atoms by up to 0.02 Å, which is averaged out in the structure that is given.", "Without a U, the gap in r²SCAN of a compound with moments on an open d shell can be several times too narrow."]}, "run_times": {"this_property": ["r²SCAN relaxation in a fixed cell, 9 runs (32 atoms, 90 k-points, spin-polarised): from 58 s (2 steps) to 1.9 min (5 steps) on 16 vCPUs (AMD EPYC), summing to 13 min.", "r²SCAN single point with band energies, 3 runs (32 atoms, 90 k-points, bands at 38 k-points, spin-polarised): 52 to 84 s each on 16 vCPUs (AMD EPYC), summing to 3.2 min.", "Together these used 4.4 vCPU-hours."]}}